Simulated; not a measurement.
{"formula": "Fr4HgAs2", "space_group": "R-3m", "property": "electric field gradients and quadrupole couplings", "method": {"name": "r²SCAN+rVV10", "program": "dft", "known_error": "These runs use's own PAW data, which differ from the ground state's."}, "notes": ["The gradients are for atoms at rest. Vzz is the tensor's principal value of largest size. A coupling is the size of eQVzz/h, for the isotope's tabulated quadrupole moment Q (Stone, IAEA, INDC(NDS)-0833, 2021). A site's number counts its element's sites in the structure's order.", "Spin–orbit coupling is left out, which can move the gradients at and beside Hg. In our tests it moved some heavy elements' by next to nothing, and Bi's in Bi₂Se₃ by over half.", "We haven't compared a gradient at Fr1, Fr2 and Hg with measurement, so the known error doesn't cover it.", "The remaining notes are on the crystal's structure and ground state.", "Nearly all the compounds of Fr from which the hull is built are copies of like elements' compounds, so a missing competing phase is likelier than usual."], "caution": "The crystal's structure or ground state is in some doubt; see the notes after the results.", "structure": {"cell": {"a": 6.319, "c": 29.293}, "sites": [["Fr", "6c", 0, 0, 0.2081], ["Fr", "6c", 0, 0, 0.3781], ["Hg", "3a", 0, 0, 0], ["As", "6c", 0, 0, 0.085]], "relaxed_in": "r²SCAN+rVV10", "starting_structure": "a guess, made by putting other elements into another crystal's structure, with its cell estimated from like compounds, by learned potentials and a fit to DFT's volumes"}, "values": {"sites": {"Fr1": {"Vzz_1e21_V_per_m2": 4.23, "asymmetry": 0.0}, "Fr2": {"Vzz_1e21_V_per_m2": 25.2, "asymmetry": 0.0}, "Hg": {"Vzz_1e21_V_per_m2": -70.8, "asymmetry": 0.0, "Vzz_axis": "along c (towards a neighbouring As)", "isotope": "201Hg", "quadrupole_coupling_size_MHz": 663, "highest_NQR_line_MHz": 331}, "As": {"Vzz_1e21_V_per_m2": 14.4, "asymmetry": 0.0, "isotope": "75As", "quadrupole_coupling_size_MHz": 108, "highest_NQR_line_MHz": 54.1}}}, "ground_state": {"method": "r²SCAN+rVV10", "program": "dft", "energy_above_hull_meV_per_atom": 0, "magnetic_order": "none"}, "notes_on_the_results": {"notes": ["The remaining notes are on the crystal's structure and ground state.", "In r²SCAN+rVV10, a gap as narrow as this crystal's is often half the real one, or less."]}, "run_times": {"this_property": ["r²SCAN+rVV10 single point with electric field gradients (7 atoms, 108 k-points): 19 s on 4 vCPUs (Intel Xeon)."]}}